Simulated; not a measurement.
{"formula": "SrCrNiP2", "space_group": "I-4m2", "property": "relaxed structure and formation energy", "method": {"name": "r²SCAN", "program": "dft", "known_error": "On magnetic metals in our tests, it missed measured formation enthalpies by 0.08 eV per atom and volumes by 2% on average. Its competing phases and elements may have used any of our builds. Put on one zero, their energies agreed within 0.13 meV per atom in nine of ten, but about one magnetic run in fifty ended in another state."}, "notes": ["A learned potential took the relaxation's first steps, and DFT finished it. No distortion of lower symmetry was looked for, except any that an order of spins or orbitals brings, so the crystal may be unstable against one.", "The hull is built from a list of measured and predicted phases of these elements, in the same method. Most of those were relaxed by a learned potential and then loosely by DFT, which in a few left the potential's cell as it was.", "In our tests the cohesive energies of 22 transition metals missed by 0.4 eV per atom on average, and a compound carries its elements' errors in proportion.", "The states at the Fermi level are averaged over about 0.1 eV.", "Our list of phases has no other structure of this formula, so none was compared.", "r²SCAN puts the magnetic metals Cr, Fe and Co too low in energy beside many of their compounds, so one that has been made can seem unstable, most of all where that element is among its competing phases. In our tests, the formation energies of CoSb, Co₂P, Zr₂Co, HfCo₂, FeGe, FeSi and Cr₃Si lay about 0.1 to 0.2 eV per atom above measured ones, but those of Pt's alloys with Cr or Fe (CrPt₃, FePt, FePt₃ and Fe₃Pt) lay about as far below.", "r²SCAN can give a metal moments that are too large, or that the real one lacks, and can choose the wrong order."], "structure": {"cell": {"a": 3.818, "c": 12.165}, "sites": [["Sr", "2a", 0, 0, 0], ["Cr", "2c", 0, 0.5, 0.25], ["Ni", "2d", 0, 0.5, 0.75], ["P", "4e", 0, 0, 0.3553]], "relaxed_in": "r²SCAN", "before_relaxation": {"source": "a calculated one from the Alexandria database", "space_group": "I-4m2", "cell": {"a": 3.826, "c": 12.017}, "sites": [["Sr", "2a", 0, 0, 0], ["Cr", "2c", 0, 0.5, 0.25], ["Ni", "2d", 0, 0.5, 0.75], ["P", "4e", 0, 0, 0.354]]}}, "values": {"formation_energy_eV_per_atom": -0.883, "energy_above_hull_meV_per_atom": 0, "cohesive_energy_eV_per_atom": 4.22, "band_gap_eV": 0.0, "states_at_fermi_level_per_eV_per_atom": 0.25, "unenhanced_sommerfeld_coefficient_mJ_per_K2_per_mol_of_atoms": 0.6, "density_g_per_cm3": 4.87, "volume_Å3_per_atom": 17.74, "magnetic_order": "ferrimagnetic", "kind_of_order_is_decided_in_this_method": true, "net_moment_μB_per_formula_unit": 1.99, "dimensions_of_bonding": 3, "is_polar": false, "nearest_neighbours_Å": {"Cr–P": 2.3, "Ni–P": 2.3, "Sr–P": 3.22}, "neighbours": {"Sr": "8 P at 3.22 Å [SrP₈ cube]", "Cr": "4 P at 2.30 Å and 4 Ni at 2.70 Å [CrP₄ tetrahedron]", "Ni": "4 P at 2.30 Å and 4 Cr at 2.70 Å [NiP₄ tetrahedron]", "P": "2 Cr at 2.30 Å, 2 Ni at 2.30 Å and 4 Sr at 3.22 Å"}, "shortest_distances_of_other_pairs_Å": {"Sr–Cr": 3.59, "Sr–Ni": 3.59, "Sr–Sr": 3.82, "Cr–Cr": 3.82, "Ni–Ni": 3.82}, "lowest_mixture_of_other_formulas": [{"formula": "CrNiP", "space_group": "Pnma", "share_of_atoms": 0.6, "formation_energy_eV_per_atom": -0.612, "structure_is_from": "the Materials Project"}, {"formula": "SrP", "space_group": "P-62m", "share_of_atoms": 0.4, "formation_energy_eV_per_atom": -1.251, "structure_is_from": "the Materials Project"}], "energy_above_that_mixture_meV_per_atom": -15}, "notes_on_the_results": {"notes": ["Through its 8 P, Sr shares faces with 4 Sr, edges with 4 Sr, 4 Cr and 4 Ni, and corners with 8 Cr and 8 Ni. Through its 4 P, Cr shares edges with 4 Sr and 4 Ni, and corners with 8 Sr and 4 Cr (Cr–P–Cr 112°). Through its 4 P, Ni shares edges with 4 Sr and 4 Cr, and corners with 8 Sr and 4 Ni (Ni–P–Ni 112°).", "The formation energy is relative to fcc Sr (ferromagnetic in r²SCAN, unlike the real metal; the moments lower that metal by about 8 meV per Sr atom), antiferromagnetic bcc Cr, ferromagnetic fcc Ni and black P (measured enthalpies usually start from red P or else from white P, which lies higher).", "The relaxed crystal is itself among the listed phases, one from Alexandria.", "Its electrons could fill whole bands, but these overlap the next by at least 1.76 eV."]}, "run_times": {"relaxation_and_ground_state": ["The learned potential PET-OMat, first guess at the structure, which DFT may not use (5 atoms): 10 s on 4 vCPUs (AMD EPYC).", "r²SCAN single point, 2 runs (5 atoms, spin-polarised): 14 s (100 k-points) and 26 s (400 k-points, light settings) on 4 vCPUs (AMD EPYC).", "r²SCAN relaxation, 2 runs (5 atoms): 16 s (400 k-points, 6 steps) and 28 s (512 k-points, spin-polarised, 5 steps) on 4 vCPUs (AMD EPYC).", "r²SCAN single point, 10 runs: from 8 s (5 atoms, 400 k-points, light settings) to 26 s (10 atoms, 200 k-points, spin-polarised, light settings) on 4 vCPUs (AMD EPYC), summing to 2.7 min.", "r²SCAN single point, 3 runs (spin-polarised): from 12 s (20 atoms, 98 k-points, light settings) to 30 s (20 atoms, 256 k-points) on 16 vCPUs (AMD EPYC), summing to 56 s.", "r²SCAN single point with band energies (5 atoms, 1,024 k-points, bands at 210 k-points, spin-polarised): 15 s on 16 vCPUs (AMD EPYC).", "r²SCAN single point with band energies, 2 runs (5 atoms, 1,024 k-points, bands at 17 k-points, spin-polarised): 24 s each on 4 vCPUs (AMD EPYC).", "Together these used 39 vCPU-minutes."]}}